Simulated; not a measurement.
{"subject": "Diffusion of one Pd adatom on monolayer MoTe₂", "series": ["Adatoms on monolayer MoTe₂, in which the adatom changes", "Pd adatoms on free-standing monolayers, in which the monolayer changes"], "substrate": "The cell has Mo₁₆Te₃₂ and one adatom, in 14.16 × 14.16 Å at 60°, and is 19.1 Å high. The sheet is free-standing, with no atom held, and its unstrained r²SCAN+rVV10 lattice constant is 3.540 Å. The clean slab was relaxed in each semilocal method, also from one random shake, which found nothing lower by over 0.02 eV.", "method": {"r²SCAN+rVV10": "Plane-wave PAW in the DFT code, with a cutoff of 450 eV (the middle of a smooth one), 2 × 2 k-points centred on Γ, Gaussian smearing of 0.01 eV extrapolated to zero, and a dipole correction. Spin is collinear, with a free moment. Each site and saddle is converged to 0.03 eV/Å on DFT's own forces, and each saddle's DFT curvature along its path is negative or nearly zero, unless a doubt says otherwise. Forces had an SCF tolerance of 1e-6 eV an atom, which is looser than the default. Each energy had the default, and the program's search for lower electronic states.", "rev-vdW-DF2": "Converged in the same way at its own lattice constant (-0.0%), with a cutoff of 420 eV. Its points began at r²SCAN+rVV10's, and it had no search of its own for other sites or paths.", "PBEsol": "Converged in the same way at its own lattice constant (-1.4%), with a cutoff of 420 eV. Its points began at r²SCAN+rVV10's, and it had no search of its own for other sites or paths.", "HSE06+D3(BJ)": "Single points on r²SCAN+rVV10's structures, at 420 eV, with the search for lower electronic states. D3 has its published weights, under which its coefficients can jump along a path, so the barriers are HSE06's without it. Only each route's highest saddle was repeated.", "search": "The learned potential PET-MAD-S v1.6.0, corrected to this case's 14 r²SCAN+rVV10 points, proposed the structures. From 8 unlike places it found 2 sites and traced 2 paths between sites. Exchange with the surface's atoms isn't covered. Every energy here is DFT's, but which sites a saddle joins, and the stability of each point in other directions, rest on that corrected potential.", "left_out": "The energies have no zero-point or thermal part, and no spin–orbit coupling. The cell is neutral, and the surface has no defects but those named."}, "known_errors": ["Against 87 measured barriers on flat faces, mostly of metals, r²SCAN+rVV10's median error is 26% (0.08 eV), more often too high than too low, which misses our mark of 20%. Between cases that share an adatom or a substrate and differ by over 0.1 eV, it has the right order in 169 of 186 pairs, with a mean error of 47% of the mean difference. The measurements have errors too, and those of different laboratories sometimes differ severalfold. Only 9 of them aren't on metals (Ge(001), Si(001), TiO2(110), graphene), and there the median error is 31% (0.09 eV), or 26% in PBEsol.", "Against 26 measured adsorption energies of metal atoms, nearly all on metals, r²SCAN+rVV10's median error is 26% (0.53 eV; always guessing the measured median gives 15%), and it binds too strongly in 21. That misses our mark of 10%.", "A harder search from other starts, begun on another potential, was made for 10 random cases of this sort. It changed 1 of 8 barriers by over 0.03 eV (+0.03 eV), and 1 more had a value in only one of the searches. Rearranged structures are only met by chance, and it met one over 0.1 eV below the usual search's lowest in none of those cases. In one its lowest site was 0.4 eV (15%) higher.", "In 5 random cases on sheets, a wider cell changed barriers by a mean of 0.01 eV (2% of their mean size) and at most 0.02 eV, and adsorption energies by a mean of 0.03 eV (1% of their mean size) and at most 0.08 eV. In 1 case the larger cell gave no barrier."], "meanings": "An adsorption energy is from the clean slab and the free atom, and is negative where the atom binds. A barrier for hopping is the highest saddle on the lowest route that was found from the adatom's lowest site to a copy of it, less that site's energy. A structure counts as rearranged, and not as a site, if an atom of the slab has left its place, or if the adatom lies over 2 Å below where it would touch the slab from above (by covalent radii).", "energies_eV": {"barrier for hopping, in the easiest direction": {"r²SCAN+rVV10": 0.509, "rev-vdW-DF2": 0.423, "PBEsol": 0.525, "HSE06": 0.396}, "adsorption energy": {"r²SCAN+rVV10": -2.867, "rev-vdW-DF2": -2.521, "PBEsol": -2.951, "HSE06+D3(BJ)": -2.656}}, "agreement_between_methods": ["The barrier for hopping spans 0.129 eV among these 4 methods, or 28% of their mean size.", "The adsorption energy spans 0.430 eV among these 4 methods, or 16% of their mean size.", "They agree on the sign of each energy that more than one of them gives."], "rates_per_second": {"about": "At 25, 100, 250 and 400 °C, for crossing one copy of that saddle from the site that its barrier counts from, by transition-state theory with no tunnelling or recrossing. Every method takes r²SCAN+rVV10's prefactors, which treat the adatom alone, on a held slab, as a quantum harmonic oscillator. The prefactors haven't been checked against measurements, and an error of 0.1 eV in a barrier changes a rate 49-fold at 25 °C and 5.6-fold at 400 °C.", "hopping, in the easiest direction": {"prefactor": "5.0e12, 5.0e12, 4.9e12, 4.9e12 (from vibrations of 3.9, 3.9 and 4.0 THz at the site, and 3.2 and 3.9 THz across the saddle)", "r²SCAN+rVV10": "1.3e4, 6.7e5, 6.2e7, 7.6e8", "rev-vdW-DF2": "3.6e5, 9.7e6, 4.2e8, 3.4e9", "PBEsol": "6.7e3, 4.0e5, 4.3e7, 5.8e8", "HSE06": "1.0e6, 2.2e7, 7.6e8, 5.4e9", "fastest_over_slowest": "1.5e2, 55, 17, 9.2"}}, "routes_in_r²SCAN+rVV10": {"barrier for hopping, in the easiest direction": "Routes of this height span the whole plane. On the corrected potential one of them has 2 moves, of 2.1 and 2.1 Å, and advances by (3.5, 0.0) Å."}, "sites_and_saddles_in_r²SCAN+rVV10": {"lowest site": {"place": "the site above Mo", "nearest_neighbours_A": "3 Te at 2.54, 1 Mo at 2.97", "height_over_the_clean_slab's_outermost_atom_A": 1.3, "most_displaced_atom_of_the_slab": "Te, by 0.18 Å", "adatom's_Bader_charge_e": -0.18, "adatom's_Hirshfeld_moment_muB": 0.0, "highest_filled_and_lowest_empty_level_at_the_sampled_k_points_from_the_vacuum_eV": {"r²SCAN+rVV10": [-5.05, -3.69], "HSE06+D3(BJ)": [-5.21, -3.49]}, "atoms_around_the_adatom_A": "Pd 0.00 0.00 0.00; Te 1.92 1.11 -1.25; Te 0.00 -2.21 -1.25; Te -1.92 1.11 -1.25; Mo 0.00 0.00 -2.97; Te 3.55 -2.05 -1.30; Te -3.55 -2.05 -1.29; Te 0.00 4.10 -1.30"}, "saddle of the hop": {"energy_over_the_lowest_site_eV": 0.509, "place": "0.9 Å from a hexagon's centre", "nearest_neighbours_A": "2 Te at 2.55", "height_over_the_clean_slab's_outermost_atom_A": 1.8, "most_displaced_atom_of_the_slab": "Te, by 0.03 Å", "adatom's_Bader_charge_e": -0.1, "adatom's_Hirshfeld_moment_muB": 0.0, "highest_filled_and_lowest_empty_level_at_the_sampled_k_points_from_the_vacuum_eV": {"r²SCAN+rVV10": [-4.97, -3.69], "HSE06+D3(BJ)": [-5.18, -3.49]}, "adatom's_rough_share_of_the_motion_along_the_path": 0.95, "atoms_around_the_adatom_A": "Pd 0.00 0.00 0.00; Te -0.85 1.58 -1.81; Te 0.95 -1.53 -1.81; Te -2.57 -1.48 -1.79; Te 2.71 1.56 -1.79; Mo 0.96 0.55 -3.60"}, "other site 1": {"energy_over_the_lowest_site_eV": 0.353, "place": "a hexagon's centre", "nearest_neighbours_A": "2 Te at 2.63, 1 Te at 2.64", "height_over_the_clean_slab's_outermost_atom_A": 1.67, "most_displaced_atom_of_the_slab": "Mo, by 0.02 Å", "adatom's_Bader_charge_e": -0.1, "adatom's_Hirshfeld_moment_muB": 0.0, "highest_filled_and_lowest_empty_level_at_the_sampled_k_points_from_the_vacuum_eV": {"r²SCAN+rVV10": [-5.05, -3.73]}, "atoms_around_the_adatom_A": "Pd 0.00 0.00 0.00; Te -1.77 -1.02 -1.66; Te 1.77 -1.02 -1.66; Te 0.00 2.05 -1.66; Mo 0.00 -2.05 -3.46; Mo -1.77 1.03 -3.46; Mo 1.77 1.03 -3.46"}}, "clean_surface": {"band_edges_on_a_Γ_centred_3x3_mesh_from_the_vacuum_eV": {"r²SCAN+rVV10": [-5.07, -3.9], "HSE06+D3(BJ)": [-5.21, -3.7]}, "the_same_at_the_k_points_of_the_adatom's_runs,_which_can_miss_the_edges": {"r²SCAN+rVV10": [-5.17, -3.78], "HSE06+D3(BJ)": [-5.31, -3.57]}}, "free_atom": {"moment_muB": {"r²SCAN+rVV10": 0.0, "rev-vdW-DF2": 0.0, "PBEsol": 0.0, "HSE06+D3(BJ)": 0.0}}, "run_times": ["r²SCAN+rVV10 scan of a sheet's lattice constant in the DFT code (3 atoms): 17 s on 8 vCPUs (AMD EPYC).", "r²SCAN+rVV10 relaxation of a clean slab (48 atoms): 219 s on 16 vCPUs (AMD EPYC).", "search for sites and paths on the learned potential PET-MAD-S v1.6.0 (49 atoms): 79 s on 8 vCPUs (AMD EPYC).", "r²SCAN+rVV10 single points that steer the search in the DFT code, 5 runs (49 atoms): 12 to 17 s each on one H100.", "search for sites and paths on the learned potential PET-MAD-S v1.6.0, corrected to the DFT points so far, 4 runs (49 atoms): 64 to 182 s each on 8 vCPUs (AMD EPYC, Intel Xeon).", "r²SCAN+rVV10 points that settle a minimum, and its search for lower states, in the DFT code, 2 runs (49 atoms): 38 to 40 s each on one H100.", "r²SCAN+rVV10 points that settle a saddle, and its search for lower states, in the DFT code (49 atoms): 33 s on one H100.", "r²SCAN+rVV10 single point of a clean slab, with the search for lower states, in the DFT code (48 atoms): 441 s on 16 vCPUs (Intel Xeon).", "r²SCAN+rVV10 states of a free atom in the DFT code (1 atoms): 108 s on 8 vCPUs (AMD EPYC).", "r²SCAN+rVV10 single point of a clean slab, for its band edges, in the DFT code (48 atoms): 10 s on 32 vCPUs (Intel Xeon).", "r²SCAN+rVV10 single points for the adatom's vibrations in the DFT code, 2 runs (49 atoms): 20 to 21 s each on one H100.", "rev-vdW-DF2 scan of a sheet's lattice constant in the DFT code (3 atoms): 22 s on 8 vCPUs (AMD EPYC).", "rev-vdW-DF2 relaxation of a clean slab, 2 runs (48 atoms): 20 to 241 s each on 16 vCPUs (Intel Xeon 6975P-C, Intel Xeon Platinum 8488C).", "rev-vdW-DF2 single point of a clean slab, with the search for lower states, in the DFT code (48 atoms): 79 s on 16 vCPUs (AMD EPYC).", "rev-vdW-DF2 states of a free atom in the DFT code (1 atoms): 28 s on 8 vCPUs (AMD EPYC).", "rev-vdW-DF2 points that settle a minimum, and its search for lower states, in the DFT code (49 atoms): 32 s on one H100.", "rev-vdW-DF2 points that settle a saddle, and its search for lower states, in the DFT code (49 atoms): 29 s on one H100.", "PBEsol scan of a sheet's lattice constant in the DFT code (3 atoms): 17 s on 8 vCPUs (AMD EPYC).", "PBEsol relaxation of a clean slab, 2 runs (48 atoms): 15 to 191 s each on 16 vCPUs (AMD EPYC, Intel Xeon).", "PBEsol single point of a clean slab, with the search for lower states, in the DFT code (48 atoms): 82 s on 16 vCPUs (Intel Xeon).", "PBEsol states of a free atom in the DFT code (1 atoms): 14 s on 8 vCPUs (AMD EPYC).", "PBEsol points that settle a minimum, and its search for lower states, in the DFT code (49 atoms): 37 s on one H100.", "PBEsol points that settle a saddle, and its search for lower states, in the DFT code (49 atoms): 29 s on one H100.", "HSE06+D3(BJ) single point of a clean slab, with the search for lower states, in the DFT code (48 atoms): 46 s on one H100.", "HSE06+D3(BJ) states of a free atom in the DFT code (1 atoms): 29 s on 8 vCPUs (AMD EPYC).", "HSE06+D3(BJ) single point of a clean slab, for its band edges, in the DFT code (48 atoms): 9 s on one H100.", "HSE06+D3(BJ) single points, with the search for lower states, in the DFT code (49 atoms): 82 s on one H100."]}